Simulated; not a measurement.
{"title": "On Co(0001) with an adatom, one Co atom takes 1 Me₂amd", "sort": "ligands on a metal's adatom", "process": "A model of a step in thermal atomic layer etching. Materials and reagents are varied systematically, so this pair needn't be a known or workable etch.", "surface": "Co(0001) with an adatom. The reacting atom is the added Co. It starts with 3 Co as neighbours.", "notation": "Each energy is that of its equation's right side less the left, so it's negative where energy is released. What isn't in square brackets is a gas. Me₂amd is N,N'-dimethylacetamidinate.", "series": [{"series": "On metals with an adatom, a metal atom takes 1 Me₂amd", "what_changes": "the surface", "here": "Co(0001) with an adatom"}, {"series": "On Co(0001) with an adatom, one Co atom takes 1 of an anionic ligand", "what_changes": "the ligand", "here": "Me₂amd"}, {"series": "On Co(0001) with an adatom, one Co atom takes one Me₂amd after another", "what_changes": "their number", "here": 1}], "method": {"slab": "The slab was cut from the crystal at r²SCAN+rVV10's lattice, with 3 atomic layers, of which the lowest is held at the bulk's places. One further atom sits where the crystal would go on. For this record DFT relaxed all but the 25 held atoms of the slab's 76 (Co₇₆), in a periodic cell of 12.32 by 12.32 Å at 60° (1.31 nm²) that is 25 Å high.", "dft": "Plane-wave PAW DFT in our DFT code, with a cutoff of 570 eV (around which the plane waves fade out), a 3×3 mesh of k-points centred on Γ, Gaussian smearing of 0.1 eV and a dipole correction. Each gas is one molecule in a box, at the same cutoff. Structures were converged on r²SCAN+rVV10's own forces, to 0.03 eV/Å unless a doubt says otherwise, by our optimiser, in which a learned potential only chooses the next point. Each energy is then a single point with a search for lower electronic states, magnetic ones included. That search keeps the metal's magnetic order.", "search": "Each changed surface was searched with the potential PET-MAD-S 1.6, learned from r²SCAN without spin, with D3(BJ) added, in 144 to 192 relaxations from random starts, short hot dynamics and ligands placed anew. The lowest forms were then annealed and ranked again by a second learned potential, for further starts. Only forms in which every ligand is whole and bonded to the reacting atom, and no other metal atom has moved by over 1.6 Å, were counted. Each ligand also had to be no more than 0.3 Å further from the adatom than from the terrace. Molecules' shapes and spins were searched with the learned potential OrbMol-v2. DFT relaxed the lowest one or few of each, and its own lowest is given. A lower form may exist.", "crystal": "The bulk crystal is Co in the space group P6_3/mmc, relaxed in r²SCAN+rVV10, with a 22×22×12 mesh of k-points."}, "known_errors": ["This sort of step hasn't been checked against measurements on surfaces.", "A search with twice the effort and another seed led DFT to a form of one of the changed surfaces over 0.1 eV lower in 11 of 46 repeated cases (by up to 1.33 eV). Those repeats were made without any deeper search. On halides, slabs with 1.5 to 2.1 times the atoms changed 12 cases' energies by 0.076 eV on average (2.1% of their mean size), and by at most 0.22. VASP, on the same structures and where it found the same total moments, changed 26 cases' energies by 0.035 eV on average (1.3% of their mean size), and by at most 0.18. A finer k-mesh changed 24 cases' energies by 0.007 eV on average (0.2% of their mean size), and by at most 0.08.", "Molecules and crystals passed our check of the changes between like cases, against measured or tabulated enthalpies, which include the vibrations that these energies lack. r²SCAN+rVV10's mean errors, with their shares of the enthalpies' mean size, were 0.17 eV (5%) for 19 sublimations of halides, 0.10 eV (9%) for 13 gaseous dimers and adducts, 0.31 eV (33%) for 9 gas reactions that each exchange two to four F for Cl (half of it from InF₃ alone) and 0.33 eV (35%) for 4 reactions that form gaseous acetylacetonates. In the first two groups its values mostly lie above the enthalpies. On r²SCAN+rVV10's structures the four shares were 4, 8, 50 and 52% in HSE06-D3(BJ); 11, 10, 39 and 46% in rev-vdW-DF2; 43, 42, 41 and 53% in RPBE; 4, 5, 35 and 24% in ωB97M-V.", "Energies are electronic ones, extrapolated to no smearing, with no zero-point, thermal or entropy terms and no spin–orbit coupling. They hold for this slab and coverage, and the slab's size wasn't varied for this case.", "These are differences between minima. No barrier was calculated, nor any decomposition of the ligands, and each gas is the one written molecule, though some would condense or form larger ones."], "values": [{"quantity": "energy to take up the last ligand from its acid", "definition": "[the starting surface] + H(Me₂amd) → [the surface with 1 Me₂amd on its Co atom] + 0.5 H₂", "eV": {"r²SCAN+rVV10": -1.79, "rev-vdW-DF2": -1.46, "RPBE": -0.08}}, {"quantity": "energy for the atom to leave with its ligands", "definition": "[the surface with 1 Me₂amd on its Co atom] → [the surface without its Co atom] + Co(Me₂amd)", "eV": {"r²SCAN+rVV10": 4.7, "rev-vdW-DF2": 4.29, "RPBE": 2.65}, "agreement": "The 2 methods with dispersion agree on the sign, and span 0.41 eV, or 9% of r²SCAN+rVV10's value. RPBE, without dispersion, has the same sign as r²SCAN+rVV10."}, {"quantity": "energy of the whole removal from this site", "definition": "[the starting surface] + H(Me₂amd) → [the surface without its Co atom] + Co(Me₂amd) + 0.5 H₂", "eV": {"r²SCAN+rVV10": 2.9, "rev-vdW-DF2": 2.83, "RPBE": 2.57}, "agreement": "The 2 methods with dispersion agree on the sign, and span 0.07 eV, or 2% of r²SCAN+rVV10's value. RPBE, without dispersion, has the same sign as r²SCAN+rVV10."}, {"quantity": "energy of the whole removal from the bulk crystal", "definition": "[one Co atom's share of the bulk crystal] + H(Me₂amd) → Co(Me₂amd) + 0.5 H₂", "eV": {"r²SCAN+rVV10": 3.76, "rev-vdW-DF2": 3.91, "RPBE": 3.42}, "agreement": "The 2 methods with dispersion agree on the sign, and span 0.15 eV, or 4% of r²SCAN+rVV10's value. RPBE, without dispersion, has the same sign as r²SCAN+rVV10."}], "notes": ["In the search for the surface with 1 Me₂amd on its Co atom, the learned potential met a form 0.51 eV below its own lowest, in which a ligand broke up or bonded to another atom than a metal's, and which DFT didn't calculate. That form was passed over, so the state may be metastable."], "states": {"about": "All of these are r²SCAN+rVV10's, unless a key names another method. An atom's number is its place in the cell, and a bonded neighbour is any atom within about 1.3 times the sum of the covalent radii. Atoms' moments are Hirshfeld's. Where a molecule has no bound empty level, its LUMO is a state of its box. A d band's centre is taken from 10 eV below the Fermi level to 5 eV above. The dipole is the whole cell's, and is positive where its positive end is on top. Numbers differ from state to state. Positions are those of the reacting atom, its ligands and their bonded neighbours, or of the atoms around a vacancy, with the vacuum along +z.", "each": [{"state": "the starting surface", "formula": "Co₇₆", "bonded_neighbours_Å": {"Co76": "Co69 2.24, Co68 2.25, Co64 2.25"}, "bonds_that_tie_it_to_the_surface_Å": {"Co76": [2.24, 2.25, 2.25]}, "bader_charges_e": {"Co76": 0.11}, "moments_muB": {"cell": 134.24, "Co76": 2.3}, "work_function_eV": 4.73, "d_band_centres_from_the_fermi_level_eV": {"Co76": -2.08}, "cell's_moment_by_method_muB": {"r²SCAN+rVV10": 134.2, "rev-vdW-DF2": 128.9, "RPBE": 128.9}, "dipole_e_Å": 0.25, "positions_Å": "Co64 9.86 4.18 9.93; Co68 8.59 6.41 9.95; Co69 11.16 6.42 9.93; Co76 9.89 5.67 11.62"}, {"state": "the surface with 1 Me₂amd on its Co atom", "formula": "Co₇₆C₄H₉N₂", "other_starts_relaxed_by_dft_lie_higher_by_eV": [0.0, 0.25, 0.34], "bonded_neighbours_Å": {"Co76": "N81 2.03, Co68 2.20, Co64 2.22, Co69 2.43, Co63 2.65"}, "bonds_that_tie_it_to_the_surface_Å": {"Co76": [2.2, 2.22, 2.43, 2.65]}, "ligands'_bonds_to_metal_atoms_Å": ["Me₂amd: N77–Co73 1.99, N81–Co69 2.11, N81–Co76 2.03"], "rise_from_its_starting_place_Å": -0.03, "bader_charges_e": {"Co76": 0.3, "N77": -1.25, "N81": -1.23, "sum over the ligands": -0.5}, "moments_muB": {"cell": 133.8, "Co76": 2.16, "N77": 0.05, "N81": 0.05}, "work_function_eV": 3.72, "d_band_centres_from_the_fermi_level_eV": {"Co76": -2.05}, "cell's_moment_by_method_muB": {"r²SCAN+rVV10": 133.8, "rev-vdW-DF2": 128.6, "RPBE": 128.9}, "dipole_e_Å": 0.98, "positions_Å": "Co63 7.46 4.32 10.11; Co64 9.87 4.17 9.89; Co68 8.54 6.50 9.81; Co69 11.10 6.33 10.17; Co73 9.85 8.55 10.18; Co76 9.33 5.48 11.60; N77 10.08 8.58 12.15; C78 9.63 9.79 12.84; C79 10.74 7.68 12.83; C80 11.28 7.96 14.21; N81 10.98 6.45 12.28; C82 11.88 5.54 13.01; H83 9.28 9.58 13.85; H84 10.41 10.55 12.87; H85 8.78 10.20 12.29; H86 12.34 7.67 14.25; H87 11.21 9.00 14.47; H88 10.77 7.36 14.97; H89 11.88 4.58 12.50; H90 11.56 5.39 14.04; H91 12.91 5.91 13.00"}, {"state": "H(Me₂amd)", "formula": "C₄H₁₀N₂", "other_starts_relaxed_by_dft_lie_higher_by_eV": [0.05], "bonded_neighbours_Å": {"H1": "N2 1.00"}, "bader_charges_e": {"H1": 0.39, "N6": -1.24}}, {"state": "H₂", "formula": "H₂", "bonded_neighbours_Å": {"H1": "H2 0.74"}, "bader_charges_e": {"H1": 0.0, "H2": 0.0}}, {"state": "the surface without its Co atom", "formula": "Co₇₅", "moments_muB": {"cell": 129.37}, "work_function_eV": 5.03, "dipole_e_Å": -0.01}, {"state": "Co(Me₂amd)", "formula": "CoC₄H₉N₂", "other_starts_relaxed_by_dft_lie_higher_by_eV": [0.0], "bonded_neighbours_Å": {"Co1": "N2 1.93, N6 1.99, C4 2.36"}, "bader_charges_e": {"Co1": 0.57, "N2": -1.27, "N6": -1.29}, "moments_muB": {"molecule": 2.0, "Co1": 1.91}, "homo_lumo_gap_eV": {"r²SCAN+rVV10": 1.15}, "positions_Å": "Co1 7.03 10.36 8.60; N2 8.93 10.05 8.69; C3 10.23 10.54 9.10; C4 8.78 8.87 8.08; C5 9.95 7.98 7.77; N6 7.52 8.60 7.79; C7 7.11 7.40 7.12; H8 10.71 9.89 9.83; H9 10.92 10.65 8.25; H10 10.11 11.52 9.56; H11 10.63 8.48 7.09; H12 9.63 7.04 7.32; H13 10.51 7.76 8.68; H14 6.03 7.41 7.01; H15 7.54 7.30 6.12; H16 7.36 6.49 7.68"}]}, "run_times": ["r²SCAN+rVV10 relaxation in our DFT code, with the learned potential PET-OMat choosing the steps, 6 runs (75 to 91 atoms): 969 to 3,106 s each on 32 vCPUs (AMD EPYC, Intel Xeon).", "r²SCAN+rVV10 single point in our DFT code, with a search for lower electronic states, 6 runs (75 to 91 atoms): 567 to 1,497 s each on 32 vCPUs (AMD EPYC, Intel Xeon).", "rev-vdW-DF2 single point in our DFT code, with a search for lower electronic states, 3 runs (75 to 91 atoms): 178 to 212 s each on 32 vCPUs (AMD EPYC).", "RPBE single point in our DFT code, with a search for lower electronic states, 3 runs (75 to 91 atoms): 180 to 315 s each on 32 vCPUs (AMD EPYC, Intel Xeon).", "search for low forms with the learned potential PET-MAD and D3(BJ), 2 runs (75 to 91 atoms): 1,083 to 1,388 s each on 16 vCPUs (AMD EPYC).", "anneals by molecular dynamics, and relaxations with a learned potential, and not DFT, 2 runs (75 to 91 atoms): 81 to 165 s each on one shared H100.", "search for a molecule's low forms with the learned potential OrbMol-v2, 3 runs (2 to 16 atoms): 16 to 172 s each on 8 vCPUs (AMD EPYC).", "r²SCAN+rVV10 relaxation of a molecule in our DFT code, with the learned potential OrbMol-v2 choosing the steps, 5 runs (2 to 16 atoms): 10 to 367 s each on 16 vCPUs (AMD EPYC, Intel Xeon).", "r²SCAN+rVV10 single point of a molecule in our DFT code, with a search for lower electronic states, 3 runs (2 to 16 atoms): 37 to 47 s each on 8 vCPUs (AMD EPYC).", "rev-vdW-DF2 single point of a molecule in our DFT code, with a search for lower electronic states, 2 runs (2 to 16 atoms): 16 to 47 s each on 8 vCPUs (AMD EPYC).", "RPBE single point of a molecule in our DFT code, with a search for lower electronic states, 2 runs (2 to 16 atoms): 8 to 29 s each on 8 vCPUs (AMD EPYC).", "r²SCAN+rVV10 single point of a molecule in our DFT code, with a search for lower electronic states, 2 runs (16 atoms): 99 to 208 s each on 16 vCPUs (AMD EPYC, Intel Xeon).", "rev-vdW-DF2 single point of a molecule in our DFT code, with a search for lower electronic states (16 atoms): 43 s on 16 vCPUs (AMD EPYC).", "RPBE single point of a molecule in our DFT code, with a search for lower electronic states (16 atoms): 47 s on 16 vCPUs (AMD EPYC).", "r²SCAN+rVV10 single point of the bulk crystal in our DFT code, with a search for lower electronic states (2 atoms): 6 s on 16 vCPUs (AMD EPYC).", "rev-vdW-DF2 single point of the bulk crystal in our DFT code, with a search for lower electronic states (2 atoms): 6 s on 16 vCPUs (AMD EPYC).", "RPBE single point of the bulk crystal in our DFT code, with a search for lower electronic states (2 atoms): 4 s on 16 vCPUs (AMD EPYC)."]}